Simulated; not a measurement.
{"formula": "Tl2PtI4", "space_group": "P4/mmm", "property": "spin–orbit splittings at the band edges", "method": {"name": "r²SCAN with spin–orbit coupling", "program": "dft", "known_error": "In our tests on 11 semiconductors with no atom heavier than tellurium, r²SCAN's split-off energies were typically 5% under the measured ones (in Carrier and Wei, arXiv:cond-mat/0403409), while its gaps are usually too narrow, and its spin splittings have had only one test against measurement (Sakano et al., arXiv:1205.3005)."}, "notes": ["The bands, and so the gap, were made self-consistent with spin–orbit coupling, with no atom moved.", "The crystal has an inversion, which with time reversal keeps every level twofold, so no band's spins are split.", "The remaining notes are on the crystal's structure and ground state.", "With spin–orbit coupling a gap in r²SCAN+rVV10 is usually too narrow, so it needn't be nearer the real one than the gap without."], "caution": "The crystal's structure or ground state is in some doubt; see the notes after the results.", "structure": {"cell": {"a": 7.867, "c": 4.458}, "sites": [["Tl", "2e", 0, 0.5, 0.5], ["Pt", "1a", 0, 0, 0], ["I", "4j", 0.2354, 0.2354, 0]], "relaxed_in": "r²SCAN+rVV10", "starting_structure": "a calculated one, made by putting other elements into a structure from the Materials Project or the Crystallography Open Database and relaxing it with the learned potential PET-OMat"}, "values": {"r²SCAN_gap_without_the_coupling_eV": 0.99, "r²SCAN_gap_with_the_coupling_eV": 0.76, "valence_top_at": "Γ", "conduction_bottom_at": "M", "valence_spin_splitting_meV": 0, "valence_spin_splitting_coefficient_α_eV_Å": 0, "conduction_spin_splitting_meV": 0, "conduction_spin_splitting_coefficient_α_eV_Å": 0}, "ground_state": {"method": "r²SCAN+rVV10", "program": "dft", "energy_above_hull_meV_per_atom": 48, "magnetic_order": "none"}, "notes_on_the_results": {"notes": ["Without the coupling, neither edge is a threefold level that lies clear of the other bands, so no split-off energy is given.", "The remaining notes are on the crystal's structure and ground state.", "In our tests on compounds of Rh, Ir, Pd, Pt or Au with oxygen or a halogen, so narrow a gap in r²SCAN+rVV10 was typically 45 to 65% narrower than HSE06's, which may itself be too wide."]}, "run_times": {"this_property": ["r²SCAN single point, 2 runs (7 atoms): 5 s (45 k-points) and 15 s (160 k-points) on 4 vCPUs (Intel Xeon).", "r²SCAN single point with band energies, 3 runs (7 atoms, 80 k-points): from 16 s (bands at 12 k-points) to 33 s (bands at 72 k-points) on 4 vCPUs (Intel Xeon), summing to 75 s.", "r²SCAN+SOC single point with band energies (7 atoms, 54 k-points, with a search for the band edges over many further k-points): 6 s on 16 vCPUs (Intel Xeon).", "Together these used 7.9 vCPU-minutes."]}}